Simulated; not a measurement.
{"formula": "InIrSe3", "space_group": "C2/m", "property": "Bader charges", "method": {"name": "r²SCAN, with Bader's analysis of the density", "program": "our DFT code", "known_error": "In our tests on over 100 crystals, our DFT code's and VASP's mean charges of an element differed by 0.01 e in the median, and by about 0.3 e at most, in perchlorates, where our DFT code's match a calculation with all the electrons."}, "notes": ["Sites are numbered by element in the order of the structure's list, and are given only where an element's atoms differ by 0.05 e or more.", "A Bader charge is not an oxidation state: in a salt it's usually smaller, and in an alloy it also counts how the atoms share the space.", "Our own script averages the atoms' charges, and gives any maximum of the density on a bond between two like atoms of a non-metal or metalloid to those atoms.", "The values leave out spin–orbit coupling."], "values": {"mean_charges_e": {"In": 1.0, "Ir": 0.28, "Se": -0.43}, "charges_of_unlike_sites_e": {"Se1": -0.54, "Se2": -0.37}, "mean_basin_volumes_Å3": {"In": 21.3, "Ir": 17.8, "Se": 25.6}}, "structure": {"cell": {"a": 6.688, "b": 11.527, "c": 6.547, "beta": 113.22}, "sites": [["In", "4i", 0.137, 0, 0.3041], ["Ir", "4g", 0, 0.331, 0], ["Se", "4i", 0.2828, 0, 0.7694], ["Se", "8j", 0.2136, 0.303, 0.7634]], "relaxed_in": "r²SCAN", "starting_structure": "a calculated one from the Alexandria database"}, "ground_state": {"method": "r²SCAN", "program": "our DFT code", "energy_above_hull_meV_per_atom": 39, "magnetic_order": "none"}, "notes_on_the_results": {"notes": ["The remaining notes are on the crystal's structure and ground state.", "At its size, the gap in r²SCAN is typically 20 to 40% too narrow, by our tests, and can be under half the real one."]}, "run_times": {"this_property": ["Our DFT code, r²SCAN single point with Bader charges (10 atoms, 180 k-points): 28 s on 4 vCPUs (AMD EPYC)."]}}